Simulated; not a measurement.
{"formula": "FePt6Au", "space_group": "P4/mmm", "property": "relaxed structure and formation energy", "method": {"name": "r²SCAN", "program": "our DFT code", "known_error": "On magnetic metals in our tests, it missed measured formation enthalpies by 0.08 eV per atom and volumes by 2% on average. Its competing phases and elements may have used any of our builds. Put on one zero, their energies agreed within 0.13 meV per atom in nine of ten, but about one magnetic run in fifty ended in another state."}, "notes": ["A learned potential took the relaxation's first steps, and DFT finished it. No distortion of lower symmetry was looked for, except any that an order of spins or orbitals brings, so the crystal may be unstable against one.", "The values with spin–orbit coupling rest on a further run, with no atom moved and the spins started along c. All the others leave it out. In our tests on six compounds, our DFT code and VASP differed by 0.01 eV per atom on average in the coupling's effect on the formation energy.", "The hull is built from a list of measured and predicted phases of these elements, in the same method. Most of those were relaxed by a learned potential and then loosely by DFT, which in a few left the potential's cell as it was.", "In our tests the cohesive energies of 22 transition metals missed by 0.4 eV per atom on average, and a compound carries its elements' errors in proportion.", "The states at the Fermi level are averaged over about 0.1 eV.", "A label such as Pt1 counts that element's sites, in the structure's order.", "The formation energy is relative to ferromagnetic bcc Fe, fcc Pt and fcc Au.", "Our list of phases has no other structure of this formula, so none was compared.", "r²SCAN puts the magnetic metals Cr, Fe and Co too low in energy beside many of their compounds, so one that has been made can seem unstable, most of all where that element is among its competing phases. In our tests, the formation energies of CoSb, Co₂P, Zr₂Co, HfCo₂, FeGe, FeSi and Cr₃Si lay about 0.1 to 0.2 eV per atom above measured ones, but those of Pt's alloys with Cr or Fe (CrPt₃, FePt, FePt₃ and Fe₃Pt) lay about as far below.", "r²SCAN can give a metal moments that are too large, or that the real one lacks, and can choose the wrong order."], "structure": {"cell": {"a": 3.932, "c": 7.881}, "sites": [["Fe", "1a", 0, 0, 0], ["Pt", "1c", 0.5, 0.5, 0], ["Pt", "1d", 0.5, 0.5, 0.5], ["Pt", "4i", 0, 0.5, 0.2375], ["Au", "1b", 0, 0, 0.5]], "relaxed_in": "r²SCAN", "before_relaxation": {"source": "a calculated one from the Alexandria database", "space_group": "P4/mmm", "cell": {"a": 3.969, "c": 7.929}, "sites": [["Fe", "1a", 0, 0, 0], ["Pt", "1c", 0.5, 0.5, 0], ["Pt", "1d", 0.5, 0.5, 0.5], ["Pt", "4i", 0, 0.5, 0.2374], ["Au", "1b", 0, 0, 0.5]]}}, "values": {"formation_energy_eV_per_atom": -0.144, "energy_above_hull_meV_per_atom": 32, "cohesive_energy_eV_per_atom": 5.42, "band_gap_eV": 0.0, "states_at_fermi_level_per_eV_per_atom": 0.8, "unenhanced_sommerfeld_coefficient_mJ_per_K2_per_mol_of_atoms": 1.89, "density_g_per_cm3": 19.4, "volume_Å3_per_atom": 15.23, "magnetic_order": "ferromagnetic", "kind_of_order_is_decided_in_this_method": true, "net_moment_μB_per_formula_unit": 5.16, "formation_energy_with_spin_orbit_eV_per_atom": -0.13, "band_gap_with_spin_orbit_eV": 0.0, "states_at_fermi_level_with_spin_orbit_per_eV_per_atom": 0.81, "dimensions_of_bonding": 3, "is_polar": false, "nearest_neighbours_Å": {"Fe–Pt": 2.71, "Pt–Pt": 2.71, "Pt–Au": 2.78}, "neighbours": {"Fe": "12 Pt (8 at 2.71 and 4 at 2.78 Å) [cuboctahedron]", "Pt1": "8 Pt at 2.71 Å and 4 Fe at 2.78 Å [cuboctahedron]", "Pt2": "4 Au at 2.78 Å and 8 Pt at 2.85 Å [cuboctahedron]", "Pt3": "2 Fe at 2.71 Å, 8 Pt (2 at 2.71, 4 at 2.78 and 2 at 2.85 Å) and 2 Au at 2.85 Å [cuboctahedron]", "Au": "12 Pt (4 at 2.78 and 8 at 2.85 Å) [cuboctahedron]"}, "shortest_distances_of_other_pairs_Å": {"Fe–Fe": 3.93, "Au–Au": 3.93, "Fe–Au": 3.94}, "lowest_mixture_of_other_formulas": [{"formula": "FePt5", "space_group": "Cmmm", "share_of_atoms": 0.5, "formation_energy_eV_per_atom": -0.225, "structure_is_from": "OQMD"}, {"formula": "FePt8", "space_group": "I4/mmm", "share_of_atoms": 0.375, "formation_energy_eV_per_atom": -0.168, "structure_is_from": "Alexandria"}, {"formula": "Au", "share_of_atoms": 0.125}], "energy_above_that_mixture_meV_per_atom": 32}, "run_times": {"relaxation_and_ground_state": ["The learned potential PET-OMat, first guess at the structure, which DFT may not use (8 atoms): 8 s on 4 vCPUs (AMD EPYC).", "Our DFT code, r²SCAN single point, 11 runs: from 8 s (8 atoms, 64 k-points, spin-polarised) to 32 s (8 atoms, 810 k-points, spin-polarised) on 4 vCPUs (AMD EPYC), summing to 3.3 min.", "Our DFT code, r²SCAN single point, 5 runs (spin-polarised): from 12 s (16 atoms, 150 k-points, light settings) to 72 s (32 atoms, 196 k-points) on 16 vCPUs (AMD EPYC), summing to 2.6 min.", "Our DFT code, r²SCAN relaxation (8 atoms, 294 k-points, spin-polarised, 5 steps): 11 s on 16 vCPUs (AMD EPYC).", "Our DFT code, r²SCAN single point (32 atoms, 196 k-points, spin-polarised): 6.9 min on 32 vCPUs (AMD EPYC).", "Our DFT code, r²SCAN single point with band energies (8 atoms, 810 k-points, bands at 186 k-points, spin-polarised): 20 s on 16 vCPUs (AMD EPYC).", "Our DFT code, r²SCAN single point with density of states (8 atoms, 144 k-points, 1,152-point k-mesh for the density of states, spin-polarised): 13 s on 16 vCPUs (AMD EPYC).", "Our DFT code, r²SCAN+SOC single point with density of states (8 atoms, 144 k-points, 1,152-point k-mesh for the density of states): 22 s on 16 vCPUs (AMD EPYC).", "Together these used 4.9 vCPU-hours."]}}